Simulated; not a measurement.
{"film": "amorphous In–Ga–Zn oxide (In:Ga:Zn = 5:1:3)", "defect": "one added H", "method": "Plane-wave PAW DFT in VASP 6.6.1, with the potentials In_d, Ga_d_GW, Zn, O and H, at 450 eV, in a periodic amorphous cell of about 72 metal atoms, made self-consistent at the one k-point (¼, ¼, ¼). Each run begins with a rough one in PBEsol, which in a charged cell gives a BRMIX warning, as it starts from neutral atoms. Every run is a single point at a structure that r²SCAN relaxed in our DFT code, in a cell that a learned potential had quenched. A defect's structure is a minimum from a search about one site. It needn't be the lowest there, nor its charge the stable one. The cell has one defect for about 100 O, and a uniform background cancels any charge. Its O are matched to the perfect film's by the least movement, which also names any vacant site, and a distance from the defect is from the nearest of that site and its H. r²SCAN and LAK are meta-GGAs, and HSE06 is a screened hybrid. A quadrupole coupling, as NMR sees it, is C_Q = eQV_zz/h, where V_zz is the largest principal value in size of the electric field gradient at the nucleus, with the atoms at rest and no spin. η is that tensor's asymmetry, from 0 to 1, and near 1 the sign of C_Q means little. Q is 2.85783 for ²H, −25.58 for ¹⁷O, 772 for ¹¹⁵In, 107 for ⁷¹Ga and 122 for ⁶⁷Zn, in mb (Pyykkö, Mol. Phys. 116, 1328, 2018), the last good to 8%. The cores are frozen, so their polarisation is left out. The atoms described are any H, any hydroxyl's O, the nearest metal to any H on metal and, where electrons are trapped, the nearby metal or pair of metals whose spheres gain most s electrons in r²SCAN. Beside an H, those must also match the metals that hold the electrons in our DFT code. If that leaves no O or no metal, the most changed one is added, which is that within 4 Å whose 1s level the defect moves most, up or down. In, Ga and Zn count as bonded to O within 2.65, 2.35 and 2.5 Å, and to H within 2.45, 2.2 and 2.25, and H to O within 1.3.", "film's_making": "The film is modelled by 6 cubic, periodic and stoichiometric cells of 168 atoms, with no surface and no hydrogen of their own. A learned potential cooled each from a melt, at 10 K/ps from 1,900 to 700 K, at no pressure. 2 more of this film's cells were dropped for beginning to crystallise. r²SCAN relaxed the cells to zero pressure, though a cube keeps a shear stress of about 1 GPa, and aged them: it put a vacancy (neutral, and +2) or a proton at each O, or a hydride beside each metal atom, relaxed, undid that and relaxed again, and kept any form that was over 0.04 eV lower with no O–O or metal–metal bond. A wider search can still find lower ones. A sputtered or ALD film isn't made so, and its structure may differ.", "known_errors": "Against PySCF's r²SCAN with all electrons in 11 small molecules, the gradients at In, Ga and Zn were on average 10 to 12% too small with the usual potentials, and 2 to 4% with semicore ones, which free the next s and p shells. With either they were about 4% too small at O, and 3% too large at H. In four cells of amorphous InGaZnO₄, semicore potentials raised In's by 10%, Ga's by 9% and Zn's by 4%. No value here is corrected for that. In five defects' cells with the usual potentials, a cutoff of 600 eV or four k-points moved an element's in r²SCAN by under 1% on average. No larger cell was tried, and no second code has repeated a film.", "lab_check": "Against seven measured couplings of Zn, Ga and O in crystalline oxides and hydroxides, r²SCAN's median miss was 20%, which misses our bar of 15%, LAK's 20% and HSE06's 18%. r²SCAN's were 20 to 26% too small at three Ga, 43% at the one Zn, and up to 17% too large at three O. With semicore potentials, which we tried afterwards, its median miss was 18%. We found none at In or H, or in a film.", "series": "Quadrupole couplings: added H atoms in amorphous In–Ga–Zn oxide (In:Ga:Zn = 5:1:3)", "cell": {"name": "cell 4, site 115", "atoms_with_no_defect": "In40 Ga8 Zn24 O96", "side_Å": 13.02, "film's_density_g/cm³": 6.31}, "charge": "−1", "hydrogen_is": "H on metal", "atoms_within_4_Å_of_the_defect_or_described_below,_by_their_numbers_in_this_cell,_xyz_in_Å": "H 168: 0.00 0.00 0.00; Zn 67: -0.99 -0.81 -1.06; Ga 43: 0.46 1.64 0.00; O 99: -1.31 1.77 0.90; O 103: 0.71 -1.93 -1.40; O 149: 2.12 1.06 0.78; O 75: 0.77 1.58 -1.96; Zn 58: 2.16 -0.68 1.66; O 115: -2.59 -1.24 0.02; O 106: 0.95 -2.10 1.77; Zn 52: -2.71 0.28 1.12; Ga 46: 0.80 -2.95 0.15; O 111: -1.89 0.45 -2.38; Ga 40: -0.84 1.93 -2.80; O 78: 0.53 3.49 0.03; Zn 68: -1.20 2.18 2.81; In 0: 2.06 -1.29 -2.88; O 122: -1.83 -2.46 -2.35; O 138: -0.81 -3.86 0.08; Zn 64: -2.57 3.01 0.02; O 82: 3.39 -0.05 -2.07", "about_this_form": ["This form came from a search for H on metal, which usually isn't the lowest at this charge: in r²SCAN a hydroxyl beside a metal–metal bond is often lower.", "The film doesn't go back once this defect is undone, so its changes include a lasting rearrangement."], "nuclei": [{"nucleus": "²H of atom 168", "is": "an H on metal", "neighbours_(and_how_many_O_each_metal_has)": "Zn at 1.66 Å (4 O), Ga at 1.70 Å (4 O); nearest O at 2.38 and 2.48 Å", "C_Q_MHz": {"r²SCAN": 0.071, "LAK": 0.074, "HSE06": 0.074}, "η": {"r²SCAN": 0.33, "LAK": 0.33, "HSE06": 0.34}}, {"nucleus": "¹⁷O of atom 78", "is": "the most changed O within 4 Å", "neighbours_(and_how_many_O_each_metal_has)": "Ga at 1.86 Å (4 O), Zn at 1.93 Å (4 O), In at 2.03 Å (6 O)", "from_the_defect_Å": 3.53, "in_the_perfect_film": "Ga at 1.90 Å (4 O), Zn at 2.05 Å (4 O), In at 2.12 Å (6 O), Zn at 2.24 Å (4 O)", "moved_from_there_Å": 0.87, "in_the_perfect_film_in_r²SCAN": {"C_Q_MHz": 2.49, "η": 0.82}, "C_Q_MHz": {"r²SCAN": 5.18, "LAK": 4.8, "HSE06": 5.4}, "η": {"r²SCAN": 0.39, "LAK": 0.43, "HSE06": 0.39}}, {"nucleus": "⁶⁷Zn of atom 67", "is": "the nearest metal to an H on metal", "neighbours": "O at 1.97, 2.04, 2.06 and 2.25 Å; H at 1.66 Å; nearest metal Zn at 2.98 Å", "from_the_defect_Å": 1.66, "in_the_perfect_film": "O at 1.95, 2.05, 2.05, 2.12 and 2.19 Å; nearest metal Zn at 2.82 Å", "moved_from_there_Å": 0.12, "in_the_perfect_film_in_r²SCAN": {"C_Q_MHz": 21.4, "η": 0.74}, "C_Q_MHz": {"r²SCAN": -13.6, "LAK": -13.9, "HSE06": -14.1}, "η": {"r²SCAN": 0.7, "LAK": 0.72, "HSE06": 0.71}}], "other_atoms_within_4_Å": {"columns": "the atom (and its neighbours), its distance from the defect in Å, C_Q in MHz in the perfect film in r²SCAN, the same here in r²SCAN, LAK and HSE06, and η here in r²SCAN", "rows": ["Ga 43 (4 O and 1 H, was 4 O) 1.70 14.3 -21.5 -21.8 -22.1 0.73", "O 99 (GaZn3, was GaZn2) 2.38 4.46 1.69 1.61 1.70 0.90", "O 103 (InGaZn2, was InGaZn) 2.48 4.65 -4.02 -3.88 -4.25 0.88", "O 149 (In2GaZn) 2.50 -3.70 -2.62 -2.48 -2.70 0.58", "O 75 (InGa2) 2.63 4.71 4.75 4.37 4.97 0.24", "Zn 58 (4 O) 2.81 -28.2 -28.7 -29.0 -30.0 0.19", "O 115 (InZn2, was In2Zn2) 2.87 3.99 4.27 3.89 4.46 0.84", "O 106 (InGaZn) 2.91 5.47 5.48 5.11 5.68 0.49", "Zn 52 (4 O) 2.94 -20.2 -22.9 -23.2 -24.0 0.82", "Ga 46 (4 O) 3.06 -8.3 -10.0 -10.0 -10.5 0.82", "O 111 (InGaZn2) 3.08 -2.48 2.23 2.10 2.32 0.74", "Ga 40 (4 O) 3.51 -10.7 -11.6 -11.6 -12.2 0.15", "Zn 68 (4 O) 3.75 35.0 24.4 25.0 24.9 0.23", "In 0 (5 O) 3.77 -398 -406 -403 -429 0.51", "O 122 (In2Zn2) 3.86 1.99 2.53 2.45 2.68 0.39", "O 138 (In2Ga) 3.94 6.00 5.87 5.40 6.16 0.43", "Zn 64 (4 O) 3.96 25.1 -16.0 -16.3 -16.5 0.97", "O 82 (In3) 3.98 -4.00 -4.16 -3.80 -4.39 0.82"]}, "run_times": ["r²SCAN ground state, with core levels and field gradients, in VASP, 2 runs (168 to 169 atoms): 646 to 661 s each on 16 vCPUs (AMD EPYC, Intel Xeon).", "LAK ground state, with core levels and field gradients, in VASP (169 atoms): 774 s on 16 vCPUs (AMD EPYC).", "HSE06 ground state, with core levels and field gradients, in VASP (169 atoms): 2,915 s on 16 vCPUs (AMD EPYC)."]}